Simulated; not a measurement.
{"step": "SiH3N(C(CH3)(NCH3))(CH3)* → SiH2N(C(CH3)(NCH3))(CH3)* + H*", "face": "Ru(10-15)", "about": "Part of a network of reactions for the thermal atomic layer deposition of Ru on itself. The slab was cut from the crystal at rev-vdW-DF2's lattice (a = 2.711, c = 4.276 Å), and is 7.2 Å thick, with its lowest 50% of atoms held. It has narrow (0001) terraces, between steps of both close-packed sorts. In rev-vdW-DF2's tests of this slab with Cl, CO and an adatom, a finer k-mesh than the energies' moved an energy of adsorption by up to 0.01 eV (0.6%), a wider cell (where the site was the same) by 0.01 eV (0.6%), and more held layers by 0.13 eV (7.0%), where the percentages are of those energies' mean size.", "method": "Plane-wave PAW DFT in our DFT code. rev-vdW-DF2 made the structures and vibrations, from starts that learned potentials proposed, and r²SCAN+rVV10, optB88-vdW and RPBE are single points on those structures. optB88-vdW is close kin to rev-vdW-DF2, so their agreement shows little, and RPBE has no dispersion, so it binds large fragments too weakly. A star marks what is adsorbed. Each fragment is alone in its cell on a clean face, where a film that grows is crowded and rough. Energies are electronic, with no zero-point energy unless they say so. The slab is Ru80, with its lowest 40 atoms held, in a cell of 1.35 nm² by 25 Å, with a dipole correction. Its k-mesh is 2×2 shifted for structures and 3×3 for energies, which are extrapolated from a Gaussian smearing of 0.2 eV. Each energy had a search for lower electronic states. rev-vdW-DF2's also tested for a magnet, and the other methods have spin only where it found one. Wavenumbers are with the slab held still, so by the reduced mass the stretch of a bond to one of its atoms is too low, by up to about half where that atom is much the lighter. Reactants and products are each at their lowest found, and apart, from runs that aren't among those timed here. For a metal complex that any cycle doses, a whole silane, H2, O2, O3 and N2O, that is only among the forms in which it lands from the gas. Free molecules and solids were relaxed in rev-vdW-DF2 too, in cells and meshes of their own, and each method has one cutoff for them and the slab. Atoms count as bonded within 1.22 times the sum of their covalent radii plus 0.1 Å, and hollows of different stacking aren't told apart.", "search": "The learned potential PET-MAD began 18 scans and 40 guesses with the bonds half made, and refined the lowest, which it also tried at 24 other places. Another learned potential climbed from 32 copies of the lowest tops. DFT tried 1 of the lowest paths, and a lower one may exist. Moves between sites and conformers are taken to be faster than the step. One calculator jumped between all these structures, which is the likely cause of any warning on its trajectory's energy.", "known_errors": ["Against 15 barriers of small molecules on Ru, Rh, Ir and NiAl, derived from measurements (three are those of functionals that match molecular beams, one of them RPBE), the mean absolute error was 0.41 eV (46% of the mean size) in rev-vdW-DF2, 0.50 (55%) in r²SCAN+rVV10, 0.35 (39%) in optB88-vdW and 0.16 (18%) in RPBE. On average rev-vdW-DF2 put the 7 from the gas 0.56 eV (77%) too low, the 5 splittings on the surface 0.29 eV (31%) too low and the 3 recombinations 0.28 eV (22%) too high. In rev-vdW-DF2, 29 differences between them of over 0.2 eV (0.87 on average) were 58% off, and 86% had the right sign. So rev-vdW-DF2 missed our pass mark (0.2 eV and 25%, with differences under 50% off and 85% right in sign). RPBE met it. Trends between faces are barely tested. No measured case had a halogen, a precursor or a large ligand, or was on Mo or a silicide.", "A random 162 steps were searched again on PET-MAD alone, about three times as hard and from another seed. In rev-vdW-DF2 its top was over 0.1 eV lower (about 14% of a typical barrier) in 24, and that much higher in 11. Only 10 of the lower ones were converged saddles that lead to the products, and those were at most 0.5 eV lower.", "As a test of the program alone, VASP made r²SCAN+rVV10 single points on the same structures for 1099 steps of smaller fragments without spin. Its barriers differed from our DFT code's by a mean 0.004 eV (0.6% of their mean size), and by at most 0.03."], "outcome": "The top is a saddle that was converged on DFT's forces, with a negative curvature along its mode. DFT relaxations from its two sides gave the structures before and after it. Those could stop at 0.05 eV/Å, so either may be a shelf and no true minimum.", "top_above_the_reactants_eV": {"rev-vdW-DF2": 0.03, "r²SCAN+rVV10": 0.04, "optB88-vdW": 0.03, "RPBE": 0.02, "range": "0.02 eV, of values near zero (0.01 eV without RPBE)"}, "top_above_the_free_molecule_eV": {"rev-vdW-DF2": -4.67, "r²SCAN+rVV10": -5.23, "optB88-vdW": -4.33, "RPBE": -2.47, "range": "2.76 eV, 66% of their mean size (0.90 eV without RPBE)", "signs": "agree"}, "reaction_energy_eV": {"rev-vdW-DF2": -0.28, "r²SCAN+rVV10": -0.3, "optB88-vdW": -0.3, "RPBE": -0.34, "range": "0.06 eV, 20% of their mean size (0.02 eV without RPBE)", "signs": "agree"}, "rates": {"about": "By transition-state theory, at kT/h over the highest in free energy of the top and the two sides, with no tunnelling, diffusion or count of equivalent paths. Where two fragments meet, a constant is per site, and is to be multiplied by both coverages. The adsorbate's atoms vibrate harmonically on a rigid slab, with imaginary modes and those under 50 cm⁻¹ raised to that, which understates the entropy of what is loosely bound.", "°C": [200, 300, 400], "forward": "In every method its free energy only falls, so it's at the theory's ceiling of kT/h, about 1e13 per s.", "backward": {"rev-vdW-DF2_zero_point_change_to_the_top_eV": 0.0, "rev-vdW-DF2_prefactor_over_the_top_at_300_°C_per_s": "4.6e+12", "log10_rate_constant_per_s": {"rev-vdW-DF2": [9.1, 9.7, 10.2], "r²SCAN+rVV10": [8.9, 9.6, 10.1], "optB88-vdW": [8.9, 9.6, 10.1], "RPBE": [8.5, 9.3, 9.8], "range": [0.6, 0.4, 0.4], "range_without_RPBE": [0.2, 0.1, 0.1]}}, "from_the_gas": {"about": "Of an ideal gas that is trapped at every collision, and then either leaves or takes this step, on 15 sites a nm².", "collisions_per_site_and_s_at_10_Pa": [7500.0, 6800.0, 6300.0], "log10_chance_per_collision": {"rev-vdW-DF2": [0.0, 0.0, 0.0], "r²SCAN+rVV10": [0.0, 0.0, 0.0], "optB88-vdW": [0.0, 0.0, 0.0], "RPBE": [0.0, 0.0, 0.0], "range": [0.0, 0.0, 0.0], "range_without_RPBE": [0.0, 0.0, 0.0]}}}, "in_rev-vdW-DF2": {"apart": {"SiH3N(C(CH3)(NCH3))(CH3)*": "N to 2 Ru; C to 1 Ru; N to 1 Ru; Si to 5 Ru; H to 1 Ru (×3)", "SiH2N(C(CH3)(NCH3))(CH3)*": "N to 2 Ru; C to 1 Ru; N to 1 Ru; Si to 5 Ru; H to 1 Ru (×2)", "H*": "H to 2 Ru"}, "along_the_path": {"before": {"eV_against_the_top_on_the_structures_mesh": -0.03, "parting_Si16–H18_Å": 1.83, "bonded": "N to 2 Ru; C to 1 Ru; N to 1 Ru; Si to 5 Ru; H to 1 Ru (×3)"}, "top": {"eV_against_the_top_on_the_structures_mesh": 0.0, "parting_Si16–H18_Å": 2.26, "bonded": "N to 2 Ru; C to 1 Ru; N to 1 Ru; Si to 5 Ru; H to 1 Ru (×3)"}, "after": {"eV_against_the_top_on_the_structures_mesh": -0.21, "parting_Si16–H18_Å": 3.4, "bonded": "N to 2 Ru; C to 1 Ru; N to 1 Ru; Si to 5 Ru; H to 1 Ru (×2); H to 3 Ru"}}, "at_the_top": {"bonds_to_the_slab_Å": {"N5–Ru(s)": [2.09, 2.13], "C6–Ru(s)": [2.12], "N11–Ru(s)": [2.25], "Si16–Ru(s)": [2.37, 2.55, 2.62, 2.63, 2.66], "H17–Ru(s)": [1.89], "H18–Ru(s)": [1.65], "H19–Ru(s)": [1.72]}, "own_bonds_Å": {"C1–N5": 1.47, "N5–C6": 1.41, "C6–C7": 1.51, "C6–N11": 1.48, "N11–C12": 1.48, "N11–Si16": 1.86, "Si16–H17": 1.66, "Si16–H19": 1.76}, "bader_charge_e": -0.4, "bader_charges_e": {"C1": 0.32, "N5": -1.02, "C6": 0.54, "C7": 0.03, "N11": -1.28, "C12": 0.28, "Si16": 1.7}, "work_function_eV": {"clean": 4.87, "with_it": 4.17}, "d_band_centre_of_the_bonded_atoms_when_clean_eV": -1.44, "largest_move_of_a_slab_atom_Å": 0.1, "wavenumbers_cm-1": "311i 111 120 133 153 167 179 210 216 221 257 294 308 323 354 400 427 456 508 522 570 650 709 750 853 881 923 985 1012 1034 1074 1085 1095 1131 1153 1237 1350 1353 1376 1392 1413 1420 1425 1426 1430 1445 1613 1835 2911 2913 2918 2985 2987 2997 3023 3023 3030", "structure_Å": "C1 0.00 0.00 2.55; H2 0.34 0.54 3.45; H3 -0.88 0.51 2.14; H4 -0.29 -1.02 2.83; N5 1.06 0.01 1.54; C6 2.22 -0.78 1.70; C7 2.32 -1.69 2.89; H8 2.42 -1.11 3.83; H9 3.21 -2.34 2.79; H10 1.44 -2.34 2.99; N11 3.48 -0.08 1.35; C12 3.70 1.10 2.22; H13 4.54 1.70 1.85; H14 2.79 1.73 2.21; H15 3.91 0.78 3.26; Si16 4.91 -1.02 0.62; H17 5.89 -2.10 1.41; H18 3.71 -2.93 0.75; H19 5.86 0.27 1.36; Ru(s) 0.89 1.30 -0.11; Ru(s) 1.23 -1.38 -0.08; Ru(s) 3.16 0.24 -0.86; Ru(s) 5.57 -0.91 -1.66; Ru(s) 3.48 -2.55 -0.84; Ru(s) 6.94 0.61 0.07; Ru(s) 7.24 -2.13 0.09"}}, "doubts": ["Some of these results are doubtful; see the notes after them."], "notes_on_the_results": {"doubts": ["On PET-MAD the molecule broke as it landed in 101 of 112 tries, so it probably also has a faster way to split than this one."]}, "run_times": ["a search for a fragment's poses with the learned potential PET-MAD (99 atoms): 2,473 s on 16 vCPUs (Intel Xeon).", "a search for a step's saddles with the learned potential PET-MAD (99 atoms): 537 s on 16 vCPUs (Intel Xeon).", "rev-vdW-DF2 search for a saddle and its ends in our DFT code, with the learned potential PET-MAD choosing the steps (99 atoms): 490 s on 16 vCPUs (AMD EPYC).", "rev-vdW-DF2 relaxation of a slab in our DFT code (80 atoms): 45 s on 16 vCPUs (AMD EPYC).", "rev-vdW-DF2 single point on a slab in our DFT code, with a search for lower electronic states, 3 runs (80 to 99 atoms): 31 to 891 s each on 16 vCPUs (AMD EPYC, Intel Xeon).", "r²SCAN+rVV10 single point on a slab in our DFT code, with a search for lower electronic states, 2 runs (80 to 99 atoms): 170 to 477 s each on 16 vCPUs (AMD EPYC).", "optB88-vdW single point on a slab in our DFT code, with a search for lower electronic states, 2 runs (80 to 99 atoms): 45 to 62 s each on 16 vCPUs (AMD EPYC).", "RPBE single point on a slab in our DFT code, with a search for lower electronic states, 2 runs (80 to 99 atoms): 39 to 170 s each on 16 vCPUs (AMD EPYC, Intel Xeon).", "searches for saddles and their ends with a learned potential, and not DFT (99 atoms): 11 s on one shared H100.", "rev-vdW-DF2 force constants of an adsorbate by finite differences in our DFT code, 4 runs (99 atoms): 842 to 2,915 s each on 16 vCPUs (Intel Xeon)."]}